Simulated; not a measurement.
{"formula": "Cs2LiIrH6", "space_group": "P-3m1", "property": "effective masses", "method": {"name": "r²SCAN without spin–orbit coupling or phonons, as the bare bands' conductivity masses, averaged over each edge's carriers at 300 K", "program": "The DFT code and BoltzTraP2 26.3.1"}, "notes": ["A carrier's mass is the harmonic mean over directions.", "The distance to the next band is the least at one k-point, among the states within 0.1 eV of the edge.", "Spin–orbit coupling on its heavy atoms can change the masses markedly.", "Spin–orbit coupling splits a degenerate valence top, and can make the holes' density-of-states mass lighter.", "The remaining notes are on the crystal's structure and ground state.", "The gap in r²SCAN is typically 20 to 30% too narrow, by our tests.", "With spin–orbit coupling a gap in r²SCAN is usually too narrow, so it needn't be nearer the real one than the gap without."], "caution": "Some of these results are doubtful; see the notes after them.", "structure": {"cell": {"a": 6.267, "c": 4.943}, "sites": [["Cs", "2d", "1/3", "2/3", 0.24], ["Li", "1a", 0, 0, 0], ["Ir", "1b", 0, 0, 0.5], ["H", "6i", 0.1266, 0.8734, 0.6962]], "relaxed_in": "r²SCAN", "starting_structure": "a calculated one from the Alexandria database"}, "values": {"electron_mass_mₑ": 0.82, "electron_masses_by_direction_mₑ": {"in the ab plane": 0.88, "along c": 0.73}, "electron_density_of_states_mass_mₑ": 1.7, "effective_density_of_conduction_states_at_300_K_per_cm3": 5.6e+19, "conduction_bottom_at": "M", "distance_to_the_next_conduction_band_eV": 0.95, "hole_mass_mₑ": 18, "hole_masses_by_direction_mₑ": {"in the ab plane": 16, "along c": 27}, "hole_density_of_states_mass_mₑ": 22, "effective_density_of_valence_states_at_300_K_per_cm3": 2.6e+21, "valence_top_at": "Γ", "distance_to_the_next_valence_band_eV": 0.0}, "ground_state": {"method": "r²SCAN", "program": "dft", "energy_above_hull_meV_per_atom": 0, "magnetic_order": "none"}, "notes_on_the_results": {"notes": ["Two bands meet at the valence top, to within 5 meV."], "on_the_method": {"known_error": "We have no test on bands as narrow as its holes', whose masses depend strongly on the functional, and whose real carriers often hop as small polarons."}}, "run_times": {"this_property": ["r²SCAN single point with band energies, 3 runs (10 atoms, 80 k-points): from 7 s (bands at 120 k-points) to 15 s (bands at 53 k-points) on 4 vCPUs (AMD EPYC), summing to 30 s.", "r²SCAN single point with band energies, 2 runs (10 atoms, 80 k-points, bands at 320 k-points): 8 to 10 s each on 16 vCPUs (Intel Xeon).", "BoltzTraP2, band interpolation and Boltzmann transport (10 atoms, 5 bands, 263 irreducible k-points): 6 s on 4 vCPUs (AMD EPYC).", "Together these used 7.2 vCPU-minutes."]}}